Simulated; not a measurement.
{"material": "amorphous SiO₂/largely crystalline HfO₂ with an oxide layer of 75% Dy and 25% Ta", "family": "dipole layers between amorphous silica and largely crystalline hafnia", "design": {"dopant": "Dy", "codopant": "Ta", "share": 25}, "added_cations_1e14_per_cm2": {"Dy": 5.44, "Ta": 1.81}, "method": "Learned potentials made this structure. NEP89 quenched the two films, and PET-MAD relaxed them, and then, with every mass set to 25 u, melted the middle of the stack at 5000 K, held it at 3200 K for 4.5 ps, cooled it to 1400 K in 9 ps and then to 100 K, and relaxed it. r²SCAN in our DFT code at 500 eV (PAW, Γ point, dipole correction) then relaxed it for up to 12 steps, towards 0.12 eV/Å. Atoms tagged 0 stayed where the potentials put them, and those tagged 2 moved as one body. The undoped stacks' and crystalline oxides' values were calculated beforehand in our DFT code, with the same PAW files. A threshold shift is the vacuum step of a blank, which is the same stack with a layer of HfO₂, less this stack's. The learned potential is poor for open 4f shells, so it melted Y in place of Dy, and only the DFT relaxation tells the two apart. There Dy is trivalent, with its 4f electrons held in the core, so their levels are left out of the gap.", "check_against_measurements": "This method missed its check: for six elements, differences between mean shifts were 0.32 V off, where 0.25 was allowed and predicting no change gives 0.44. That supports a large change's direction, and not its size. The other quantities are unchecked. Measured with Dy alone, in other stacks: about −0.25 V from a 1 nm cap, of which an unknown share reached the interface (Van Elshocht et al., Journal of Vacuum Science and Technology B 27, 209, 2009).", "limits": "There is no silicon channel, gate metal or fixed charge, and the layer was put at the interface by hand. The potentials have no explicit long-range electrostatics. PET-MAD's energies favour large dipoles more than r²SCAN's do, so it probably exaggerates differences between layers. The slab's free faces can set its gap. The melt's height is fixed by an assumed volume for each oxide, which the added thickness mostly repeats.", "note": "This is one small glass. Its step scatters from glass to glass by 0.6 to 1.2 V, depending on the layer, so only the mean of many is a prediction. A state's shares are as our DFT code divides it among the atoms, and another division would give other shares.", "caution": "Some of these results are doubtful; see the notes after them.", "zero_of_the_shifts": "The blank only adds HfO₂ to HfO₂, which should shift nothing, yet its vacuum step lies 0.26 ± 0.05 V from that of the stack with no layer, for an unknown cause. So the zero of these shifts is unsure by about that much, and those from the blank were mostly more negative than the measured ones.", "threshold_shift_of_all_cells_V": {"mean": -0.302, "standard_error": 0.072, "cells": 127, "mean_from_the_stack_with_no_layer": -0.039}, "r2SCAN": {"vacuum_step_hafnia_less_silica_eV": -2.113, "slab_gap_eV": 3.877, "highest_filled_state_shares": {"O": 0.95, "Si": 0.02, "Hf": 0.0, "Ta": 0.0, "Dy": 0.02}, "lowest_empty_state_shares": {"O": 0.39, "Si": 0.0, "Hf": 0.61, "Ta": 0.0, "Dy": 0.0}, "threshold_shift_V": 0.208, "largest_force_left_eV_per_angstrom": 0.194, "dopants": {"Dy": {"effective_coordination_number": 5.5, "oxygen_bond_angstrom": 2.248, "share_of_its_oxygens_on_Si": 0.23, "share_of_its_oxygens_on_Hf": 0.65}, "Ta": {"effective_coordination_number": 4.83, "oxygen_bond_angstrom": 1.927, "share_of_its_oxygens_on_Si": 0.3, "share_of_its_oxygens_on_Hf": 0.3}}, "Si_O_Si_bridges": 44, "oxygens_on_one_Si": 8, "O_O_bonds": 0}, "structure_from_the_learned_potentials": {"cell_angstrom": [10.5, 10.5, 30.0], "elements": "O O O O O Si O Si O O O O Si O Si O Si O Si O O O O Si O Si Si Si O Si O O O Si O Si Si O Si Si O O Si O O Si O Si O O O O O O O Si Si O O O O Si O O O O O O Si O O Si O Hf O O O O Hf Hf O O Hf O O Hf O O Hf O Hf O O O O O Hf O Hf O O O O O O O Hf O O O Hf Hf Hf O O Hf O Hf Hf O O O Hf Hf Hf O O O O O O Hf Hf Hf O O Hf O O O O O O Hf O O Ta Dy Dy Dy O O O O Ta O O Dy O Dy O O O Dy O O", "tags": "0001011101010110011000000001011011100000001011011100110001011111101111011222212112112211212122221211222212212112211212122211112221121112111112121111111111111111111111", "positions_angstrom": [[1.98, 3.914, 8.189], [7.871, 2.614, 8.307], [5.545, 5.747, 6.811], [5.385, 8.278, 10.778], [4.013, 0.08, 6.23], [2.188, 2.189, 11.576], [5.514, 2.751, 10.612], [0.73, 4.64, 11.916], [9.98, 6.447, 5.429], [8.583, 7.4, 13.563], [4.756, 4.007, 8.578], [7.003, 1.035, 11.775], [0.583, 4.335, 8.918], [7.315, 9.665, 9.881], [4.009, 8.667, 11.537], [0.914, 9.46, 9.168], [7.845, 2.907, 6.692], [1.634, 0.847, 10.867], [2.138, 10.338, 9.728], [8.814, 4.104, 6.17], [8.344, 1.584, 5.856], [6.611, 7.559, 8.488], [1.002, 4.284, 5.775], [5.262, 9.753, 6.847], [1.362, 9.98, 6.654], [8.335, 0.04, 6.378], [10.143, 5.045, 6.269], [8.597, 9.039, 13.704], [5.351, 8.254, 6.223], [7.661, 3.386, 14.07], [4.085, 9.745, 12.705], [2.798, 0.661, 8.482], [10.42, 6.32, 15.08], [8.047, 0.012, 11.05], [0.852, 3.024, 12.032], [9.176, 7.733, 6.067], [5.084, 4.227, 7.009], [10.095, 8.07, 7.364], [2.203, 3.553, 6.601], [0.196, 9.522, 7.719], [6.27, 3.27, 6.441], [4.989, 9.603, 8.434], [6.817, 2.627, 11.518], [9.394, 0.018, 7.634], [9.087, 0.932, 10.206], [4.38, 3.783, 10.163], [2.123, 1.965, 6.296], [3.558, 5.762, 12.464], [7.27, 9.609, 14.381], [3.165, 1.79, 12.777], [6.756, 10.362, 6.718], [8.835, 9.25, 5.45], [3.405, 7.316, 12.147], [2.642, 9.065, 14.979], [10.26, 2.956, 9.091], [2.582, 0.539, 6.883], [6.294, 7.138, 6.94], [3.08, 9.229, 10.362], [7.734, 7.048, 6.26], [4.134, 5.67, 14.022], [8.12, 3.247, 10.758], [9.276, 6.006, 13.95], [6.811, 2.874, 15.374], [2.062, 5.194, 12.624], [2.958, 3.062, 10.438], [10.331, 5.324, 7.872], [4.364, 5.057, 11.219], [0.723, 5.07, 10.345], [8.849, 2.4, 9.581], [6.605, 3.501, 12.852], [3.7, 4.014, 6.192], [6.057, 8.787, 9.406], [3.688, 7.836, 18.85], [1.808, 7.375, 23.043], [5.305, 0.692, 24.571], [0.057, 1.006, 22.745], [5.304, 3.499, 24.509], [9.804, 3.383, 16.212], [8.808, 2.125, 23.038], [5.301, 1.04, 19.213], [1.793, 10.075, 20.6], [1.805, 0.692, 24.566], [3.425, 3.584, 20.42], [4.706, 7.343, 16.627], [5.309, 8.752, 24.517], [5.308, 7.376, 23.048], [4.016, 5.21, 19.377], [1.755, 2.274, 20.876], [3.558, 10.041, 24.143], [1.866, 7.621, 20.928], [0.059, 10.043, 24.141], [3.482, 2.26, 18.925], [3.557, 1.007, 22.751], [8.808, 5.94, 24.568], [5.302, 5.939, 24.571], [7.061, 8.784, 22.566], [1.716, 0.82, 19.017], [0.057, 6.259, 22.749], [8.821, 1.196, 18.734], [5.306, 7.605, 20.883], [1.806, 5.939, 24.564], [3.557, 6.259, 22.748], [1.804, 3.5, 24.504], [7.056, 6.26, 22.756], [1.544, 0.996, 14.703], [3.55, 3.529, 22.554], [0.054, 4.788, 24.133], [10.103, 10.285, 19.342], [0.057, 8.78, 22.563], [8.822, 2.396, 20.786], [0.186, 3.648, 20.287], [3.553, 4.789, 24.135], [5.306, 2.125, 23.042], [8.61, 0.808, 16.826], [5.694, 0.107, 17.521], [7.058, 10.042, 24.147], [5.402, 2.678, 20.781], [1.806, 2.124, 23.035], [6.882, 8.916, 20.492], [1.81, 8.75, 24.512], [8.806, 3.501, 24.507], [0.052, 3.53, 22.55], [0.418, 4.902, 16.548], [5.275, 6.537, 18.49], [0.163, 8.788, 20.464], [7.353, 0.17, 19.671], [7.055, 3.533, 22.556], [7.057, 1.01, 22.757], [8.809, 8.752, 24.52], [8.994, 4.944, 20.392], [2.112, 6.728, 16.764], [7.055, 4.79, 24.14], [7.267, 3.678, 20.403], [3.576, 8.994, 20.492], [8.741, 7.901, 20.865], [8.812, 0.693, 24.568], [8.689, 6.49, 19.089], [8.903, 5.773, 17.285], [6.842, 5.213, 19.078], [7.02, 7.745, 18.804], [1.584, 10.064, 17.412], [3.566, 8.783, 22.561], [10.498, 7.487, 18.924], [8.808, 7.378, 23.049], [0.154, 2.211, 18.782], [2.371, 4.392, 15.998], [3.695, 5.726, 15.876], [0.831, 8.498, 15.935], [7.378, 4.233, 16.954], [10.057, 1.419, 15.204], [8.136, 4.924, 14.511], [7.168, 2.625, 18.629], [3.62, 10.37, 18.949], [9.945, 5.252, 12.672], [3.127, 0.278, 14.057], [0.568, 4.77, 18.528], [4.404, 0.59, 15.332], [2.001, 6.319, 19.145], [8.762, 9.601, 12.164], [6.645, 0.652, 15.654], [5.158, 4.986, 16.887], [9.879, 9.505, 14.624], [8.771, 2.289, 13.76], [3.826, 9.391, 16.94], [5.23, 10.204, 20.778], [1.797, 4.785, 20.726]]}, "structure_after_r2SCAN": {"cell_angstrom": [10.5, 10.5, 30.0], "elements": "O O O O O Si O Si O O O O Si O Si O Si O Si O O O O Si O Si Si Si O Si O O O Si O Si Si O Si Si O O Si O O Si O Si O O O O O O O Si Si O O O O Si O O O O O O Si O O Si O Hf O O O O Hf Hf O O Hf O O Hf O O Hf O Hf O O O O O Hf O Hf O O O O O O O Hf O O O Hf Hf Hf O O Hf O Hf Hf O O O Hf Hf Hf O O O O O O Hf Hf Hf O O Hf O O O O O O Hf O O Ta Dy Dy Dy O O O O Ta O O Dy O Dy O O O Dy O O", "tags": "0001011101010110011000000001011011100000001011011100110001011111101111011222212112112211212122221211222212212112211212122211112221121112111112121111111111111111111111", "positions_angstrom": [[1.98, 3.914, 8.189], [7.871, 2.614, 8.307], [5.545, 5.747, 6.811], [5.393, 8.161, 10.707], [4.013, 0.08, 6.23], [2.282, 2.156, 11.597], [5.578, 2.787, 10.656], [0.865, 4.602, 11.921], [9.98, 6.447, 5.429], [8.747, 7.364, 13.539], [4.756, 4.007, 8.578], [7.063, 1.076, 11.827], [0.583, 4.335, 8.918], [7.261, 9.712, 9.905], [4.053, 8.616, 11.456], [0.914, 9.46, 9.168], [7.845, 2.907, 6.692], [1.726, 0.812, 10.901], [2.158, 10.315, 9.717], [8.814, 4.104, 6.17], [8.344, 1.584, 5.856], [6.611, 7.559, 8.488], [1.002, 4.284, 5.775], [5.262, 9.753, 6.847], [1.362, 9.98, 6.654], [8.335, 0.04, 6.378], [10.143, 5.045, 6.269], [8.723, 9.004, 13.669], [5.351, 8.254, 6.223], [7.822, 3.425, 14.062], [4.327, 9.77, 12.53], [2.798, 0.661, 8.482], [10.721, 6.388, 14.979], [8.053, 0.024, 11.057], [0.951, 2.981, 12.093], [9.176, 7.733, 6.067], [5.084, 4.227, 7.009], [10.095, 8.07, 7.364], [2.203, 3.553, 6.601], [0.196, 9.522, 7.719], [6.27, 3.27, 6.441], [4.989, 9.603, 8.434], [6.89, 2.67, 11.547], [9.394, 0.018, 7.634], [9.09, 0.927, 10.193], [4.439, 3.796, 10.163], [2.123, 1.965, 6.296], [3.67, 5.784, 12.436], [7.395, 9.512, 14.394], [3.239, 1.778, 12.831], [6.756, 10.362, 6.718], [8.835, 9.25, 5.45], [3.395, 7.337, 12.152], [3.278, 8.962, 14.89], [10.26, 2.956, 9.091], [2.582, 0.539, 6.883], [6.294, 7.138, 6.94], [3.078, 9.169, 10.325], [7.734, 7.048, 6.26], [4.385, 5.741, 13.926], [8.178, 3.264, 10.759], [9.508, 6.02, 13.951], [7.026, 2.933, 15.394], [2.212, 5.131, 12.633], [3.035, 3.054, 10.479], [10.331, 5.324, 7.872], [4.442, 5.112, 11.161], [0.808, 5.028, 10.355], [8.855, 2.396, 9.57], [6.737, 3.579, 12.874], [3.7, 4.014, 6.192], [6.063, 8.783, 9.387], [4.14, 7.958, 18.754], [2.31, 7.49, 22.93], [5.808, 0.807, 24.457], [0.56, 1.12, 22.631], [5.807, 3.614, 24.395], [10.538, 3.418, 15.871], [9.311, 2.24, 22.925], [5.789, 1.142, 19.118], [2.272, 10.17, 20.5], [2.308, 0.807, 24.452], [3.922, 3.694, 20.302], [5.193, 7.433, 16.581], [5.812, 8.867, 24.404], [5.811, 7.491, 22.934], [4.481, 5.346, 19.316], [2.258, 2.371, 20.751], [4.061, 10.155, 24.029], [2.349, 7.719, 20.813], [0.562, 10.157, 24.027], [4.016, 2.392, 18.806], [4.06, 1.121, 22.637], [9.31, 6.054, 24.455], [5.805, 6.053, 24.457], [7.564, 8.899, 22.452], [2.188, 0.913, 18.923], [0.56, 6.373, 22.635], [9.316, 1.298, 18.6], [5.805, 7.7, 20.753], [2.308, 6.053, 24.45], [4.06, 6.374, 22.635], [2.306, 3.614, 24.39], [7.559, 6.375, 22.642], [1.772, 0.433, 14.63], [4.053, 3.643, 22.44], [0.557, 4.903, 24.02], [10.612, 10.412, 19.246], [0.56, 8.894, 22.449], [9.322, 2.484, 20.674], [0.669, 3.749, 20.161], [4.056, 4.904, 24.021], [5.809, 2.239, 22.928], [9.103, 0.947, 16.675], [6.171, 0.148, 17.452], [7.561, 10.157, 24.033], [5.899, 2.762, 20.692], [2.309, 2.239, 22.921], [7.397, 9.002, 20.364], [2.313, 8.865, 24.399], [9.309, 3.615, 24.394], [0.555, 3.645, 22.436], [0.871, 5.022, 16.415], [5.743, 6.665, 18.443], [0.642, 8.882, 20.346], [7.876, 0.249, 19.545], [7.558, 3.648, 22.442], [7.56, 1.124, 22.644], [9.312, 8.866, 24.407], [9.47, 5.029, 20.306], [2.536, 6.876, 16.619], [7.558, 4.904, 24.026], [7.764, 3.766, 20.307], [4.057, 9.113, 20.389], [9.238, 7.987, 20.769], [9.315, 0.808, 24.454], [9.195, 6.537, 18.958], [9.303, 5.725, 17.192], [7.279, 5.301, 19.037], [7.539, 7.82, 18.69], [2.083, 10.128, 17.321], [4.069, 8.897, 22.447], [10.958, 7.588, 18.817], [9.311, 7.493, 22.935], [0.637, 2.324, 18.651], [2.862, 4.485, 16.026], [4.091, 5.873, 15.809], [1.287, 8.804, 15.656], [7.625, 4.348, 16.899], [10.418, 1.482, 14.948], [8.391, 4.918, 14.557], [7.652, 2.716, 18.527], [4.093, 10.506, 18.875], [10.086, 5.219, 12.665], [3.535, 0.209, 13.989], [0.958, 4.906, 18.425], [4.791, 0.661, 15.249], [2.453, 6.423, 19.021], [8.782, 9.568, 12.119], [7.063, 0.706, 15.588], [5.554, 5.096, 16.846], [10.03, 9.521, 14.502], [8.84, 2.24, 13.729], [4.298, 9.441, 16.881], [5.744, 10.289, 20.659], [2.274, 4.88, 20.59]]}, "notes_on_the_results": {"known_limit": "Where our DFT code holds a lanthanide's 4f shell in the core, it uses pslibrary's PAW files with an added f projector. That projector was set by agreement with VASP, so a repeat in VASP isn't wholly independent. "}, "run_times": ["melt and quench of 2 cells with the learned potential PET-MAD, 64 runs (166 atoms): 2,088 to 6,981 s each on 4 vCPUs (AMD EPYC, Intel Xeon).", "r²SCAN relaxation in our DFT code, 127 runs (166 atoms): 126 to 1,321 s each on 16 vCPUs (AMD EPYC, Intel Xeon).", "HSE06 single point in our DFT code, 4 runs (166 atoms): 553 to 970 s each on 16 vCPUs (AMD EPYC, Intel Xeon)."]}